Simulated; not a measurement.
{"formula": "Ba3BP3O12", "space_group": "Ibca", "property": "dielectric response", "method": {"name": "r²SCAN perturbation theory, at 0 K", "program": "dft", "known_error": "In our tests against measurements, in r²SCAN, electronic permittivities of main-group and closed-shell compounds were typically 4% too high (65 crystals), and static ones under 20 were 4% off (85, mostly measured at room temperature)."}, "notes": ["The indices and the reflectance, at normal incidence, hold well below the gap and above the vibrations, and the polarisability is by Clausius and Mossotti's relation. A single permittivity is a mean over directions, and the single index and the reflectance follow from the mean electronic permittivity. The principal indices are listed lowest first, and the birefringence is their spread.", "Tensors have x along a and y in the plane of a and b, and a Born tensor is that of the atom at its site's listed position, with a row for each direction of the field. An element's sites are numbered in the structure's order.", "The listed frequencies are harmonic, at Γ and transverse, with each degenerate set given once. Stability away from Γ wasn't calculated.", "The remaining notes are on the crystal's structure and ground state.", "The gap in r²SCAN is typically 20 to 30% too narrow, by our tests."], "structure": {"cell": {"a": 7.094, "b": 14.318, "c": 22.33}, "sites": [["Ba", "8d", 0.25, 0.0676, 0], ["Ba", "16f", 0.1496, 0.1133, 0.3238], ["B", "8e", 0, 0.25, 0.0833], ["P", "8d", 0.25, 0.3226, 0], ["P", "16f", 0.1624, 0.1231, 0.1597], ["O", "16f", -0.0014, 0.1645, 0.1177], ["O", "16f", 0.0516, 0.0752, 0.2095], ["O", "16f", 0.0982, 0.1175, 0.4719], ["O", "16f", 0.1714, 0.2502, 0.5463], ["O", "16f", 0.2078, 0.2002, 0.8185], ["O", "16f", 0.2284, 0.0516, 0.878]], "relaxed_in": "r²SCAN", "starting_structure": "a measured one from the Crystallography Open Database"}, "values": {"static_permittivity": 9.48, "electronic_permittivity": 2.68, "ionic_permittivity": 6.79, "refractive_index": 1.64, "principal_refractive_indices": [1.621, 1.641, 1.651], "birefringence": 0.031, "reflectance_below_the_gap": 0.058, "electronic_polarisability_Å3_per_formula_unit": 24.3, "static_permittivity_tensor": [[8.72, 0, 0], [0, 7.68, 0], [0, 0, 12.0]], "electronic_permittivity_tensor": [[2.69, 0, 0], [0, 2.73, 0], [0, 0, 2.63]], "born_charges_e": [{"site": "Ba1", "mean": 2.7, "tensor": [[2.64, 0, 0.11], [0, 2.73, 0], [0.02, 0, 2.73]]}, {"site": "Ba2", "mean": 2.67, "tensor": [[2.69, 0.03, 0.1], [0.04, 2.85, -0.01], [0.14, 0.07, 2.46]]}, {"site": "B", "mean": 2.64, "tensor": [[2.51, -0.49, 0], [0.38, 2.59, 0], [0, 0, 2.81]]}, {"site": "P1", "mean": 3.48, "tensor": [[3.57, 0, -0.27], [0, 3.72, 0], [-0.15, 0, 3.14]]}, {"site": "P2", "mean": 3.27, "tensor": [[3.29, 0.07, 0.04], [-0.06, 3.31, -0.16], [-0.05, -0.11, 3.22]]}, {"site": "O1", "mean": -1.79, "tensor": [[-1.74, 0.46, -0.48], [0.34, -1.81, 0.77], [-0.43, 0.76, -1.81]]}, {"site": "O2", "mean": -1.71, "tensor": [[-1.53, -0.14, 0.23], [-0.2, -1.54, 0.25], [0.32, 0.25, -2.04]]}, {"site": "O3", "mean": -1.69, "tensor": [[-2.07, -0.43, -0.16], [-0.45, -1.71, -0.21], [-0.17, -0.18, -1.28]]}, {"site": "O4", "mean": -1.77, "tensor": [[-1.78, 0.32, 0.82], [0.36, -1.7, -0.46], [0.76, -0.48, -1.83]]}, {"site": "O5", "mean": -1.68, "tensor": [[-1.76, 0.44, -0.22], [0.39, -2.09, 0.16], [-0.22, 0.24, -1.2]]}, {"site": "O6", "mean": -1.72, "tensor": [[-1.46, -0.23, 0.26], [-0.22, -1.84, 0.26], [0.24, 0.2, -1.86]]}], "infrared_active_frequencies_cm-1": [42, 44, 53, 57, 57, 63, 64, 71, 79, 93, 97, 101, 103, 107, 109, 118, 122, 124, 124, 132, 138, 149, 151, 153, 159, 164, 173, 184, 184, 195, 196, 206, 258, 283, 298, 301, 306, 350, 368, 381, 386, 403, 440, 441, 449, 472, 492, 504, 520, 521, 530, 536, 537, 554, 565, 580, 585, 611, 619, 626, 669, 875, 880, 881, 887, 914, 939, 948, 956, 964, 1027, 1065, 1065, 1068, 1070, 1090, 1103, 1109, 1112, 1118, 1123, 1124, 1135, 1155], "permittivity_that_each_adds": [0.0, 0.04, 1.74, 0.01, 0.0, 0.01, 0.12, 0.25, 0.01, 0.42, 0.27, 0.03, 0.0, 0.0, 0.3, 0.04, 0.02, 0.33, 0.2, 0.0, 0.11, 0.02, 0.41, 0.86, 0.07, 0.0, 0.29, 0.1, 0.08, 0.01, 0.02, 0.03, 0.0, 0.01, 0.01, 0.0, 0.01, 0.0, 0.02, 0.0, 0.0, 0.02, 0.0, 0.0, 0.03, 0.01, 0.0, 0.0, 0.0, 0.0, 0.0, 0.02, 0.0, 0.12, 0.02, 0.0, 0.0, 0.1, 0.06, 0.0, 0.0, 0.0, 0.0, 0.0, 0.0, 0.07, 0.09, 0.04, 0.03, 0.02, 0.05, 0.0, 0.02, 0.04, 0.02, 0.0, 0.02, 0.09, 0.0, 0.0, 0.02, 0.0, 0.0, 0.02], "other_optical_frequencies_cm-1": [28, 33, 53, 58, 62, 63, 66, 67, 67, 68, 69, 70, 78, 84, 88, 93, 93, 100, 102, 103, 106, 107, 110, 111, 113, 114, 120, 122, 123, 129, 139, 139, 140, 140, 140, 146, 150, 154, 160, 161, 163, 180, 181, 181, 182, 186, 187, 190, 191, 194, 197, 201, 201, 238, 242, 248, 259, 269, 282, 306, 308, 311, 313, 319, 352, 365, 380, 387, 399, 417, 420, 430, 431, 435, 441, 458, 464, 487, 487, 491, 502, 507, 510, 524, 524, 531, 536, 538, 545, 546, 558, 560, 569, 569, 571, 575, 611, 627, 629, 637, 638, 669, 676, 681, 849, 850, 875, 879, 880, 888, 914, 936, 950, 950, 963, 983, 987, 1017, 1025, 1030, 1058, 1068, 1077, 1078, 1079, 1093, 1098, 1098, 1099, 1114, 1115, 1121, 1123, 1126, 1126, 1127, 1132, 1138, 1139, 1144, 1169], "highest_polar_longitudinal_frequency_cm-1": 1191}, "ground_state": {"method": "r²SCAN", "program": "dft", "energy_above_hull_meV_per_atom": 3, "magnetic_order": "none"}, "notes_on_the_results": {"notes": ["Of the 6.79 that the ions add to the mean permittivity, 1.74 comes from the vibration at 53 cm⁻¹ (kinetic energy 57% Ba, 32% O and 10% P) and 0.86 from that at 153 cm⁻¹ (54% O, 29% Ba and 16% P). The polar vibrations' mean frequency, weighted by what each adds and taken over inverse squares, is 85 cm⁻¹.", "The lowest optical vibration's kinetic energy is 66% Ba and 26% O, and the highest one's 50% O, 30% P and 20% B.", "The structure's symmetry forbids piezoelectricity."]}, "run_times": {"this_property": ["r²SCAN DFPT Γ-point phonons, permittivity and Born charges with their ground state (76 atoms, 12 k-points, further k-points of its own for the field's response): 11 min on 16 vCPUs (Intel Xeon)."]}}